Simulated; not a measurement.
{"formula": "VHP2O7", "space_group": "P2_1", "property": "refractive index and optical absorption", "method": {"name": "r²SCAN+U by independent particles, moved to HSE06's gap, without excitons, local fields, phonons or spin–orbit coupling", "program": "dft", "known_error": "We have no test on magnets, and in our tests on 54 other crystals with direct gaps over 1.2 eV, it missed the refractive index measured below the gap by 3% on average."}, "notes": ["The onsets share the error of HSE06's gap. In our tests on seven magnetic oxides of Ti or V, HSE06's gap was 0.9 to 2.2 eV wider than the measured one.", "Coordinates of k are in the reciprocal axes of the conventional cell.", "The remaining notes are on the crystal's structure and ground state.", "In our tests on oxides, the gap in r²SCAN with a U missed measured ones by 0.5 eV on average, and was about as often too wide as too narrow.", "r²SCAN+U can choose the wrong magnetic order, or give one to a crystal that really has none."], "caution": "Some of these results are doubtful; see the notes after them.", "structure": {"cell": {"a": 4.914, "b": 7.801, "c": 7.253, "beta": 111.29}, "sites": [["V", "2a", 0.042, 0, 0.2343], ["H", "2a", 0.2237, 0.1853, 0.9221], ["P", "2a", 0.3638, 0.8197, 0.9583], ["P", "2a", 0.3597, 0.7108, 0.5785], ["O", "2a", 0.2219, 0.6521, 0.9723], ["O", "2a", 0.1867, 0.5563, 0.5932], ["O", "2a", 0.2472, 0.9743, 0.027], ["O", "2a", 0.2423, 0.8033, 0.3825], ["O", "2a", 0.3155, 0.1748, 0.3662], ["O", "2a", 0.2939, 0.3032, 0.9141], ["O", "2a", 0.3424, 0.8538, 0.7394]], "relaxed_in": "r²SCAN+U (U = 1 eV on V)", "starting_structure": "a calculated one from the Open Quantum Materials Database"}, "values": {"refractive_index_at_long_wavelengths": 1.65, "electronic_permittivity": 2.72, "refractive_index_at_589_nm": 1.67, "refractive_index_at_589_nm_by_polarisation": {"at 23° from c": 1.62, "at 44° from a": 1.68, "along b": 1.71}, "birefringence_at_long_wavelengths": 0.077, "birefringence_at_589_nm": 0.088, "abbe_number": 37, "onset_of_direct_absorption_at_1_per_μm_eV": 3.22, "onset_above_band_gap_eV": 0.04, "onset_of_direct_absorption_at_10_per_μm_eV": 5.75, "direct_absorption_at_589_nm_per_μm": 0, "efficiency_of_an_ideal_solar_cell_0.5_μm_thick_by_direct_absorption_percent": 2.2}, "ground_state": {"method": "r²SCAN+U", "program": "dft", "energy_above_hull_meV_per_atom": 21, "magnetic_order": "ferromagnetic", "kind_of_order_is_decided_in_this_method": false}, "notes_on_the_results": {"notes": ["Every transition is moved up by 1.63 eV, which makes the least direct gap 3.18 eV, as in HSE06. That is also its band gap.", "The transition across r²SCAN+U's least direct gap, at the zone-boundary point k = (0.5, 0, 0), is weak: its Kane energy 2|p|²/m is 0.03 eV, as a mean over polarisations. No transition at that point up to 3.0 eV higher has a mean Kane energy of 1 eV.", "Some polarisation reaches 1 per μm at 3.19 eV, and at 3.43 eV all of them do, a spread of 0.24 eV. The first polarisation lies along b and the last at 16° from a, 90° apart.", "Up to 10 eV, the mean ε₂, smoothed by 0.1 eV, has 5 peaks, of which the lowest in energy and the most prominent are 0.27 at 3.4 eV, 0.78 at 5.8 eV, 0.88 at 7.0 eV and 1.9 at 9.2 eV.", "Sunlight (AM1.5G) offers 1.1 mA/cm² above the band gap of 3.18 eV, of which a film 500 nm thick on a mirror, with no reflection at its front, absorbs 0.8. With only the radiative loss of a perfect absorber with that gap, a film's efficiency would be 2.2%. That is as uncertain as the absorption near the edge.", "The shift exceeds the gap that it corrects, so the strength of the absorption near the edge is uncertain. Where that absorption is strong, the index is uncertain too, even at long wavelengths. In a magnet one shift for all transitions is crude, and those within an ion's own shell, which colour many such crystals, are missing.", "The remaining notes are on the crystal's structure and ground state.", "The crystal lies 21 meV per atom above another structure of this formula, one built by analogy with a form of FeHP₂O₇, in space group P2_1/c.", "The magnetic order is undecided, since the lowest states are too close to rank with confidence.", "The gap depends on the order: in r²SCAN+U and on the same k-points, another state, with opposed spins and no net moment, has a gap that is 0.18 eV wider."]}, "run_times": {"this_property": ["HSE06 single point with band energies (22 atoms, 36 k-points, bands at 6 k-points, spin-polarised): 99 s on 16 vCPUs (Intel Xeon).", "r²SCAN+U single point with independent-particle optics (22 atoms, 144 k-points, 72-point k-mesh for the optics, 138 bands, k·p interpolation between the k-points, spin-polarised): 46 s on 16 vCPUs (AMD EPYC).", "r²SCAN+U single point with independent-particle optics (22 atoms, 144 k-points, 1 k-point for the optics, 41 empty bands, spin-polarised): 55 s on 16 vCPUs (AMD EPYC).", "Together these used 53 vCPU-minutes."]}}